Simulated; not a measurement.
{"formula": "MgCo2S4", "space_group": "Fd-3m", "property": "Bader charges", "method": {"name": "r²SCAN, with Bader's analysis of the density", "program": "our DFT code", "known_error": "In our tests on over 100 crystals, our DFT code's and VASP's mean charges of an element differed by 0.01 e in the median, and by about 0.3 e at most, in perchlorates, where our DFT code's match a calculation with all the electrons."}, "notes": ["A Bader charge is not an oxidation state: in a salt it's usually smaller, and in an alloy it also counts how the atoms share the space.", "Our own script averages the atoms' charges, and gives any maximum of the density on a bond between two like atoms of a non-metal or metalloid to those atoms.", "The remaining notes are on the crystal's structure and ground state.", "The gap in r²SCAN is typically 20 to 30% too narrow, by our tests."], "structure": {"origin_choice": 2, "cell": {"a": 9.758}, "sites": [["Mg", "8a", 0.125, 0.125, 0.125], ["Co", "16d", 0.5, 0.5, 0.5], ["S", "32e", 0.2674, 0.2674, 0.2674]], "relaxed_in": "r²SCAN", "starting_structure": "a calculated one from the Materials Project"}, "values": {"mean_charges_e": {"Mg": 1.66, "Co": 0.84, "S": -0.84}, "mean_basin_volumes_Å3": {"Mg": 6.3, "Co": 9.4, "S": 22.8}}, "ground_state": {"method": "r²SCAN", "program": "our DFT code", "energy_above_hull_meV_per_atom": 71, "magnetic_order": "none"}, "run_times": {"this_property": ["Our DFT code, r²SCAN single point with Bader charges (14 atoms, 6×6×6 k-mesh): 19 s on 4 vCPUs (AMD EPYC)."]}}